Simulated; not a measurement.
{"formula": "Ce2Te7O17Br2", "space_group": "P2/c", "property": "effective masses", "method": {"name": "r²SCAN without spin–orbit coupling or phonons, as the bare bands' conductivity masses, averaged over each edge's carriers at 300 K", "program": "The DFT code and BoltzTraP2 26.3.1"}, "notes": ["A carrier's mass is the harmonic mean over directions.", "The distance to the next band is the least at one k-point, among the states within 0.1 eV of the edge.", "A density-of-states mass gives the effective density of states at 300 K, and can lie under the conductivity mass where a band isn't parabolic.", "Spin–orbit coupling on its heavy atoms can change the masses markedly.", "Values are capped at 50 mₑ. A heavier mass is only rough, and the interpolation's noise can make it far too light.", "Coordinates of k are in the reciprocal axes of the conventional cell.", "The remaining notes are on the crystal's structure and ground state.", "The gap in r²SCAN is typically 20 to 30% too narrow, by our tests.", "With spin–orbit coupling a gap in r²SCAN is usually too narrow, so it needn't be nearer the real one than the gap without."], "caution": "Some of these results are doubtful; see the notes after them.", "structure": {"cell": {"a": 9.821, "b": 5.434, "c": 20.359, "beta": 110.78}, "sites": [["Ce", "4g", 0.0047, 0.1352, 0.4086], ["Te", "2e", 0, 0.4393, 0.25], ["Te", "4g", 0.2641, 0.3261, 0.579], ["Te", "4g", 0.2852, 0.3969, 0.909], ["Te", "4g", 0.326, 0.018, 0.7552], ["Br", "4g", 0.4708, 0.1673, 0.0807], ["O", "2f", 0.5, 0.8095, 0.25], ["O", "4g", 0.098, 0.2083, 0.2142], ["O", "4g", 0.1159, 0.9016, 0.0325], ["O", "4g", 0.1377, 0.4309, 0.0882], ["O", "4g", 0.1391, 0.1658, 0.8993], ["O", "4g", 0.1576, 0.3636, 0.349], ["O", "4g", 0.2137, 0.1259, 0.6631], ["O", "4g", 0.2219, 0.4076, 0.4766], ["O", "4g", 0.2749, 0.277, 0.8013]], "relaxed_in": "r²SCAN", "starting_structure": "a measured one from the Crystallography Open Database"}, "values": {"electron_mass_mₑ": "over 50", "electron_masses_by_direction_mₑ": {"along b": "over 50", "at 5° from c": "over 50", "at 5° from the normal to the bc plane": "over 50"}, "electron_density_of_states_mass_mₑ": 42, "effective_density_of_conduction_states_at_300_K_per_cm3": 6.8e+21, "conduction_bottom_at": "zone-boundary point k = (0.5, 0.5, 0)", "distance_to_the_next_conduction_band_eV": 0.0, "hole_mass_mₑ": 1.7, "hole_masses_by_direction_mₑ": {"along b": 0.75, "along a": 2.7, "normal to the ab plane": "over 50"}, "hole_density_of_states_mass_mₑ": 2.9, "effective_density_of_valence_states_at_300_K_per_cm3": 1.3e+20, "valence_top_at": "zone-boundary point k = (0, 0.5, 0)", "distance_to_the_next_valence_band_eV": 0.0}, "ground_state": {"method": "r²SCAN", "program": "dft", "energy_above_hull_meV_per_atom": 0, "magnetic_order": "none"}, "notes_on_the_results": {"notes": ["The conduction band comes within 0.02 eV of its bottom at the zone-boundary point k = (0, 0.5, 0) too.", "Electrons, whose edge lies at the zone-boundary point k = (0.5, 0.5, 0): 2500 mₑ along b, 4100 at 5° from c and 10000 at 5° from the normal to the bc plane, with a harmonic mean of 4100. Their band comes within 0.02 eV of that edge at the zone-boundary point k = (0, 0.5, 0), where the gap counts as direct. Their density-of-states mass, with all bands and valleys, is 41.9 mₑ. Two bands meet at the edge, to within 5 meV.", "Holes, whose edge lies at the zone-boundary point k = (0, 0.5, 0): 0.75 mₑ along b, 2.68 along a and 66 normal to the ab plane, with a harmonic mean of 1.74. Their density-of-states mass, with all bands and valleys, is 2.92 mₑ. Two bands meet at the edge, to within 5 meV.", "The gap of these bands, 1.27 eV, is well under HSE06's with spin–orbit coupling, 2.23, so their edges may be other states than the real ones, or have other shapes.", "The conduction band may be cerium's 4f, which r²SCAN misplaces.", "The remaining notes are on the crystal's structure and ground state.", "The ground state's band edges weren't searched for again with spin–orbit coupling, so its gap with that may be too wide."], "on_the_method": {"known_error": "We have no test on bands as narrow as its electrons', whose masses depend strongly on the functional, and whose real carriers often hop as small polarons."}}, "run_times": {"this_property": ["r²SCAN single point with band energies, 6 runs (56 atoms, 15 k-points): from 14 s (bands at 21 k-points) to 4.6 min (bands at 320 k-points) on 16 vCPUs, summing to 12 min.", "BoltzTraP2, band interpolation and Boltzmann transport (56 atoms, 34 bands, 219 irreducible k-points): 9 s on 4 vCPUs (AMD EPYC).", "Together these used 3.3 vCPU-hours."]}}